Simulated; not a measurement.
{"formula": "C8H36N4O16P4", "space_group": "P-1", "property": "spin–orbit splittings at the band edges", "method": {"name": "r²SCAN with spin–orbit coupling", "program": "dft", "known_error": "In our tests on 11 semiconductors with no atom heavier than tellurium, r²SCAN's split-off energies were typically 5% under the measured ones (in Carrier and Wei, arXiv:cond-mat/0403409), while its gaps are usually too narrow, and its spin splittings have had only one test against measurement (Sakano et al., arXiv:1205.3005)."}, "notes": ["The bands, and so the gap, were made self-consistent with spin–orbit coupling, with no atom moved.", "The crystal has an inversion, which with time reversal keeps every level twofold, so no band's spins are split.", "The remaining notes are on the crystal's structure and ground state.", "In a crystal of molecules, the gap in r²SCAN+rVV10 was typically 35 to 45% narrower than by G₀W₀ in our tests."], "values": {"r²SCAN_gap_without_the_coupling_eV": 6.25, "r²SCAN_gap_with_the_coupling_eV": 6.25, "valence_top_at": "Γ", "conduction_bottom_at": "Γ", "valence_spin_splitting_meV": 0, "valence_spin_splitting_coefficient_α_eV_Å": 0, "conduction_spin_splitting_meV": 0, "conduction_spin_splitting_coefficient_α_eV_Å": 0}, "structure": {"cell": {"a": 5.657, "b": 9.749, "c": 11.252, "alpha": 113.44, "beta": 95.22, "gamma": 92.23}, "sites": [["C", "2i", 0.064, 0.0727, 0.4164], ["C", "2i", 0.1034, 0.0684, 0.6349], ["C", "2i", 0.251, 0.7609, 0.0263], ["C", "2i", 0.2533, 0.6909, 0.8783], ["H", "2i", -0.0143, 0.6242, 0.7137], ["H", "2i", 0.0156, 0.1439, 0.3656], ["H", "2i", 0.0869, 0.2367, 0.1527], ["H", "2i", 0.0845, 0.1364, 0.7366], ["H", "2i", 0.1032, 0.4076, 0.1623], ["H", "2i", 0.129, 0.8082, 0.4332], ["H", "2i", 0.16, 0.2575, 0.5957], ["H", "2i", 0.1443, 0.6884, 0.0576], ["H", "2i", 0.1785, 0.8704, 0.0575], ["H", "2i", 0.2417, 0.4666, 0.5239], ["H", "2i", 0.2489, 0.0473, 0.4057], ["H", "2i", 0.2889, 0.0428, 0.6272], ["H", "2i", 0.2777, 0.4385, 0.9784], ["H", "2i", 0.2903, 0.03, 0.9524], ["H", "2i", 0.3665, 0.3857, 0.4001], ["H", "2i", 0.4072, 0.7719, 0.5419], ["H", "2i", 0.4319, 0.7768, 0.075], ["H", "2i", 0.4661, 0.6927, 0.3995], ["P", "2i", 0.3735, 0.5055, 0.8242], ["P", "2i", 0.4166, 0.8191, 0.8233], ["O", "2i", 0.2246, 0.4368, 0.4301], ["O", "2i", 0.2177, 0.4167, 0.8842], ["O", "2i", 0.2571, 0.9564, 0.8576], ["O", "2i", 0.3182, 0.4291, 0.6783], ["O", "2i", 0.3413, 0.1348, 0.0975], ["O", "2i", 0.3684, 0.4744, 0.1206], ["O", "2i", 0.4066, 0.7852, 0.4592], ["O", "2i", 0.4091, 0.7435, 0.6781], ["N", "2i", 0.0022, 0.666, 0.8147], ["N", "2i", 0.0475, 0.159, 0.5579]], "relaxed_in": "r²SCAN+rVV10", "starting_structure": "a measured one from the Crystallography Open Database"}, "ground_state": {"method": "r²SCAN+rVV10", "program": "dft", "energy_above_hull_meV_per_atom": 101, "magnetic_order": "none"}, "notes_on_the_results": {"notes": ["Without the coupling, neither edge is a threefold level that lies clear of the other bands, so no split-off energy is given."]}, "run_times": {"this_property": ["r²SCAN single point, 2 runs (68 atoms): 6 s (16 k-points) and 20 s (72 k-points) on 16 vCPUs (AMD EPYC).", "r²SCAN single point with band energies, 2 runs (68 atoms, 16 k-points): 13 s (bands at 7 k-points) and 24 s (bands at 80 k-points) on 16 vCPUs (AMD EPYC).", "r²SCAN+SOC single point with band energies (68 atoms, 16 k-points, with a search for the band edges over many further k-points): 34 s on 16 vCPUs (AMD EPYC).", "Together these used 26 vCPU-minutes."]}}